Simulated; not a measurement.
{"formula": "Li3SmSb2", "space_group": "P-3m1", "property": "electron–phonon coupling and superconductivity", "method": {"name": "An attempt at harmonic phonons and their coupling to the electrons by linear response in r²SCAN, without spin–orbit coupling, and then at the isotropic Eliashberg equations, with an assumed μ* of 0.13, the conventional value (arXiv:cond-mat/9604124), which we take at the phonons' root mean square energy", "program": "our DFT code"}, "notes": ["Our DFT code relaxed the crystal again in r²SCAN, where its volume is the same. Linear response gave its harmonic phonons and their coupling to the electrons, on a mesh that stands for a supercell 14 Å wide. The electrons' smearing of 0.4 eV, with which the phonons were calculated, can hide a weak charge-density wave. For the sums over the Fermi surface, the phonons and their coupling were interpolated onto a much denser mesh.", "The 4f moments of Sm, which would break the pairs and could remove any transition, are left out.", "The remaining notes are on the crystal's structure and ground state.", "Sm is calculated as trivalent, with its 4f electrons held in the core, so their moment and levels are left out. Its PAW file is pslibrary's, regenerated with an added f projector that was set by agreement with VASP.", "The ground state's values with spin–orbit coupling are our DFT code's without it, plus the changes that VASP finds in r²SCAN, since our DFT code can't add it with our PAW files that hold 4f electrons in the core."], "caution": "Some of these results are doubtful; see the notes after them.", "values": {"electron_phonon_coupling_lambda": null, "superconducting_temperature_without_4f_moments_K": null}, "structure": {"cell": {"a": 4.567, "c": 7.279}, "sites": [["Li", "1a", 0, 0, 0], ["Li", "2d", "1/3", "2/3", 0.1463], ["Sm", "1b", 0, 0, 0.5], ["Sb", "2d", "1/3", "2/3", 0.7526]], "relaxed_in": "r²SCAN", "starting_structure": "a calculated one from the Materials Project"}, "ground_state": {"method": "r²SCAN", "program": "our DFT code", "energy_above_hull_meV_per_atom": 0, "magnetic_order_without_4f_moments": "none"}, "notes_on_the_results": {"notes": ["No value is given. It is a semimetal or a poor metal, with a plasma energy of 0.2 eV in r²SCAN, whose few carriers depend too much on the functional and the mesh.", "The run's numbers follow all the same. They may be far off.", "Coupling: λ = 0.03, with 0.01 states per eV per atom at r²SCAN's Fermi level. The phonons that couple have a logarithmic mean of 13.9 meV and a root mean square of 18.8 meV, so λ⟨ω²⟩ = 11 meV². That product goes inversely as the mass of the atoms that move, so it weighs light atoms most, and compares the strength of scattering only between crystals of like masses. The highest phonon is 49.8 meV.", "Phonons under 14.3 meV give half of λ. By wavevector, under 1% of the zone gives half. The three lowest of the 18 branches give 27%. By the atoms that move, Li gives 0.01, Sm gives 0.01 and Sb gives 0.01.", "Transition: the isotropic Eliashberg equations give none down to 0.1 K with an assumed repulsion of μ* = 0.13, or even 0.10.", "The coupling makes the electrons 1 + λ = 1.03 times as heavy, and with that their heat capacity over the temperature is γ = 0.17 mJ/(mol K²) per formula unit. The bands alone give a plasma energy of E = 0.2 eV and a Fermi speed of v = 0.19 × 10⁶ m/s, in the mean over directions. With no isotropic transition, no gap, penetration depth or coherence length is given.", "With an eighth of the points on the mesh for the Fermi surface, λ comes out 5% lower. The density of states on the mesh for the Fermi surface is 19% above the converged one, so λ is probably about as much too high. The figure that is given for the states at the Fermi level is the converged one, and not the mesh's. The phonons' own mesh wasn't refined. At q = (0.5, 0, 0) and q = (0.5, 0, 0.5) in the reciprocal axes of the cell that is given, where a distortion would double the primitive cell, the phonons are merely interpolated, so an instability there could be missed.", "The remaining notes are on the crystal's structure and ground state.", "The ground state's bands, in r²SCAN, touch or overlap only slightly, and that functional can close a real gap."], "on_the_method": {"known_error": "In our tests on 39 superconductors it gave 0.3 to 5.5 times the measured transition temperature, and typically 1.3 times, on 20 its λ was typically 1.5 times the value inferred from experiment, and a few metals that hardly superconduct, or don't, got transitions of up to 12 K, but no crystal in those tests has 4f moments. Those runs had passed the checks that this one failed."}}, "run_times": {"this_property": ["Our DFT code, r²SCAN single point, 2 runs (6 atoms): 7 s (100 k-points) and 17 s (847 k-points) on 4 vCPUs (Intel Xeon).", "Our DFT code, r²SCAN relaxation, 2 runs (6 atoms): 11 s (196 k-points, 2 steps) and 13 s (320 k-points, 3 steps) on 4 vCPUs (Intel Xeon).", "Our DFT code, r²SCAN DFPT electron–phonon coupling with its ground state, Boltzmann resistivity and Eliashberg equations (6 atoms, 144 k-points, 18-point q-mesh, 3,888-point fine k- and q-mesh): 22 min on 32 vCPUs (AMD EPYC).", "Together these used 12 vCPU-hours."]}}